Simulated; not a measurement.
{"formula": "BaMn2As2", "space_group": "I4/mmm", "property": "sound speeds, the Debye temperature, and rough estimates of the thermal conductivity", "method": {"name": "Christoffel's equation for sound, starting from the crystal as relaxed in r²SCAN+D3", "program": "dft", "run_in": "r²SCAN+D3", "by_quantity": ["Debye temperature, longitudinal speed of sound, transverse speed of sound: r²SCAN+D3, from the elastic constants"], "in_general": "The elastic constants, from strained cells in the ground state's own method, give the speeds and the Debye temperature. Cahill's model gives the conductivity of a glass, and Slack's formula a rough one for the crystal, with no scattering calculated and the anharmonicity guessed from Poisson's ratio. In our test on 51 measured crystals, with r²SCAN's elastic constants, Slack's was typically off by a factor of 2.6, either way. The ground state's own program gives the stresses. Our own scripts fit the elastic constants to them, and apply the published formulas."}, "values": {"longitudinal_sound_speed_of_a_polycrystal_in_km/s": 4.06, "shear_sound_speed_of_a_polycrystal_in_km/s": 2.36, "Debye_mean_of_the_sound_speeds_in_km/s": 2.6, "highest_sound_speed_in_any_direction_in_km/s": 4.44, "lowest_sound_speed_in_any_direction_in_km/s": 2.16, "acoustic_impedance_of_a_polycrystal_in_MRayl": 23.4, "Debye_temperature_from_the_elastic_constants_in_K": 272, "least_lattice_thermal_conductivity_at_300_K_by_Cahill's_model_in_W/(m_K)": 0.57, "lattice_thermal_conductivity_at_300_K_by_Slack's_formula_in_W/(m_K)": 7.6}, "structure": {"cell": {"a": 4.135, "c": 13.382}, "sites": [["Ba", "2a", 0, 0, 0], ["Mn", "4d", 0, 0.5, 0.25], ["As", "4e", 0, 0, 0.36]], "relaxed_in": "r²SCAN+D3", "starting_structure": "a calculated one from the Materials Project"}, "notes_on_the_results": {"notes": ["Sound, from the elastic constants by the DFT code's r²SCAN+D3: in a polycrystal 4.06 km/s lengthwise and 2.36 in shear, from a bulk modulus of 52.2 GPa, a shear modulus of 32.0 GPa and a density of 5.76 g/cm³. Its acoustic impedance is 23.4 MRayl.", "The three waves' speeds in km/s are 4.44, 2.44 and 2.16 along a; 3.79, 2.16 and 2.16 along c. Over all directions they range from 2.16 to 4.44.", "Debye temperature: 272 K, from a mean speed of 2.60 km/s, which is over the single crystal's directions and weights the slowest waves most.", "Cahill's model gives 0.57 W/(m K) at 300 K for the conductivity that its lattice would have as a glass, which is roughly the least that it could have.", "Slack's formula gives 7.6 W/(m K) at 300 K, for 5 atoms in the primitive cell and a Grüneisen parameter of 1.48, which is only guessed from Poisson's ratio, 0.25. No scattering of phonons was calculated."]}, "run_times": {"this_calculation": ["r²SCAN+D3 relaxation in a fixed cell for the elastic constants, 5 runs (5 atoms, 512 k-points, spin-polarised): from 22 s to 33 s (both of those: 3 steps) on 16 vCPUs (AMD EPYC), summing to 2.2 min."]}}